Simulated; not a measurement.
{"formula": "Na2AcCrH8", "space_group": "P-3m1", "property": "orbital make-up of the electronic states", "method": {"name": "r²SCAN, with Löwdin's projections of the states", "program": "our DFT code", "known_error": "In our tests on 61 crystals, our DFT code and VASP agreed within 0.05 eV on a centre and 1 point on a share nine times in ten, but another choice of orbitals often changes a share by 10 to 60% of itself, and typically moves a centre by 0.1 eV, or by 0.3 for an early metal's d and 0.7 for a metal's p."}, "notes": ["Our DFT code projects the states on free atoms' orbitals, made orthogonal by Löwdin's method, and our own script averages over energy, so counts and shares are approximate.", "A shell's centre is the mean energy of the middle 80% of its filled states, over all its element's atoms, and its marks are the means around their 10% and 90% points. Its count includes its share of the bonds, so a formally empty shell has one too.", "Energies are from the valence-band top, and states are counted down to −12 eV, or −17 for Ac 6d and Cr 3d. A shell may have gaps between its marks, so its centre is a mean and needn't be a level. Weight in a distant band can pull a mark far out, and the centre too.", "The shares of the highest filled and the lowest empty state are means over any states that are degenerate with them. Those within 0.3 eV can differ, since a flatter band nearby can outweigh that state.", "The rest of the states lies in shells that aren't named, such as most elements' outer s, or in no orbital, as between the atoms. Most metals' empty p shells aren't projected on, so their neighbours' counts and shares take in part of that weight.", "The d shell of Ac is wide enough to take in part of the neighbours' states, so its weight in the filled states can be too high.", "The f shell of Ac is empty in the free atom, so its count is mixed in from other states, and its weight in the filled states depends much on the projection.", "The values leave out spin–orbit coupling.", "The remaining notes are on the crystal's structure and ground state.", "r²SCAN can choose the wrong magnetic order, or give one to a crystal that really has none."], "caution": "The crystal's structure or ground state is in some doubt; see the notes after the results.", "values": {"filled_shells": {"Ac 6d": {"electrons_per_atom": 1.8, "centre_eV": -2.01, "lower_mark_eV": -4.0, "upper_mark_eV": -0.9}, "Ac 5f": {"electrons_per_atom": 0.4, "centre_eV": -1.52, "lower_mark_eV": -3.2, "upper_mark_eV": -0.6}, "Cr 3d": {"electrons_per_atom": 4.9, "centre_eV": -1.57, "lower_mark_eV": -3.2, "upper_mark_eV": -0.8}, "H 1s": {"electrons_per_atom": 1.3, "centre_eV": -2.26, "lower_mark_eV": -4.4, "upper_mark_eV": -1.0}}, "shares_within_0.3_eV_of_the_valence_band_top_percent": {"H 1s": 73, "Ac 5f": 17, "Ac 6d": 7, "Cr 3d": 1, "the rest": 2}, "shares_within_0.3_eV_of_the_conduction_band_bottom_percent": {"Cr 3d": 69, "Ac 6d": 18, "H 1s": 3, "Ac 5f": 2, "the rest": 8}, "shares_of_the_highest_filled_state_percent": {"H 1s": 78, "Ac 5f": 20, "the rest": 2}, "shares_of_the_lowest_empty_state_percent": {"Cr 3d": 62, "Ac 6d": 26, "H 1s": 2, "Ac 5f": 1, "the rest": 9}}, "structure": {"cell": {"a": 4.892, "c": 6.688}, "sites": [["Na", "2d", "1/3", "2/3", 0.375], ["Ac", "1a", 0, 0, 0], ["Cr", "1b", 0, 0, 0.5], ["H", "2d", "1/3", "2/3", 0.0411], ["H", "6i", 0.1561, 0.8439, 0.6607]], "relaxed_in": "r²SCAN", "starting_structure": "a calculated one from the Alexandria database"}, "ground_state": {"method": "r²SCAN", "program": "our DFT code", "energy_above_hull_meV_per_atom": 39, "magnetic_order": "antiferromagnetic"}, "notes_on_the_results": {"notes": ["The remaining notes are on the crystal's structure and ground state.", "Without a U, the gap in r²SCAN of a compound with moments on an open d shell can be several times too narrow."]}, "run_times": {"this_property": ["Our DFT code, r²SCAN single point with density of states (24 atoms, 6×6×6 k-mesh, 13×13×13 k-mesh for the density of states, spin-polarised): 65 s on 16 vCPUs (AMD EPYC)."]}}